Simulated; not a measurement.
{"formula": "HoAgTe2", "space_group": "P-42_1m", "property": "Pockels effect", "method": {"name": "r²SCAN perturbation theory for χ⁽²⁾, the Raman tensors and the Born charges, and r²SCAN+rVV10 finite displacements for the vibrations at Γ, in a clamped cell at 0 K and at low optical frequency", "program": "Our DFT code, with our own scripts for combining those by Veithen, Gonze and Ghosez's formula", "known_error": "In our tests on three crystals whose gaps in r²SCAN are under 1.5 eV, CdSe's r was 0.9 times the measured one, GaAs's 1.4 times, and CuCl's had the wrong sign."}, "notes": ["r is in Voigt's notation, with x, y and z along a, b and c. Symmetry gives the entries that aren't listed, and all change sign in the inverted crystal.", "Each largest value is over all polarisations of the light and directions of the field. The field's sense, which isn't given, is the one that makes r positive, and its parts' signs follow that.", "A field E changes the refractive index n by −n³rE/2.", "The tests that give the known error had no compound of Ho.", "The values leave out spin–orbit coupling.", "The remaining notes are on the crystal's structure and ground state.", "Ho is calculated as trivalent, with its 4f electrons held in the core, so their moment and levels are left out. Its PAW file is pslibrary's, regenerated with an added f projector that was set by agreement with VASP.", "r²SCAN+rVV10 puts Cu's and Ag's filled d levels too high, so such a compound's gap is typically 0.6 to 1.1 eV too narrow, and can close.", "The ground state's values with spin–orbit coupling are our DFT code's without it, plus the changes that VASP finds in r²SCAN, since our DFT code can't add it with our PAW files that hold 4f electrons in the core."], "caution": "The crystal's structure or ground state is in some doubt; see the notes after the results.", "structure": {"cell": {"a": 7.072, "c": 4.604}, "sites": [["Ag", "2a", 0, 0, 0], ["Ho", "2c", 0, 0.5, 0.1961], ["Te", "4e", 0.2028, 0.7028, 0.7096]], "relaxed_in": "r²SCAN+rVV10", "starting_structure": "a calculated one from the Materials Project"}, "values": {"largest_r_pm_per_V": 1.17, "largest_n3r_pm_per_V": 35.8, "largest_n3r_over_the_permittivity_along_the_field_pm_per_V": 1.98, "of_the_largest_r": {"light_polarised": "at θ = 45° from z and φ = 45° from x", "field": "at θ = 83° from z and φ = 45° from x", "electrons_part_pm_per_V": 0.14, "ions_part_pm_per_V": 1.03, "clamped_permittivity_along_the_field": 18.1, "vibrations_that_give_most": [{"frequency_cm-1": 39, "part_pm_per_V": 1.42, "kinetic_energy": "42% on Ag, 29% on Ho and 29% on Te"}, {"frequency_cm-1": 144, "part_pm_per_V": -0.59, "kinetic_energy": "68% on Te and 29% on Ho"}, {"frequency_cm-1": 113, "part_pm_per_V": 0.39, "kinetic_energy": "53% on Te, 36% on Ag and 11% on Ho"}]}, "r_pm_per_V": {"r41": 1.16, "r63": 0.27}, "electrons_parts_pm_per_V": {"r41": 0.13, "r63": 0.12}, "ions_parts_pm_per_V": {"r41": 1.03, "r63": 0.15}, "refractive_indices_for_light_polarised": {"across c": 3.193, "along c": 3.059}}, "ground_state": {"method": "r²SCAN+rVV10", "program": "our DFT code", "energy_above_hull_meV_per_atom": 0, "magnetic_order_without_4f_moments": "none"}, "notes_on_the_results": {"notes": ["The electrons' response keeps r²SCAN's own gap, which is about 1.1 eV on its k-mesh, though a mesh can miss the band edges. The cell is clamped, as above its acoustic resonances, so the part that a piezoelectric strain adds is left out.", "An assumed error of 0.06 eV/Å² in the force constants could change the largest r by about 0.13 pm/V.", "The product n³r is largest for about the same light and field as r.", "The ratio of n³r to the clamped permittivity along the field is largest for about the same light and field as r.", "The remaining notes are on the crystal's structure and ground state.", "Learned potentials relaxed some other structures of this formula and put them higher, and DFT didn't calculate them, so one may still be lower."]}, "run_times": {"this_property": ["Our DFT code, r²SCAN DFPT Raman tensors and χ⁽²⁾ with their ground state (8 atoms, 80 k-points, 640-point k-mesh for the field's response in a reduced basis): 16 min on 16 vCPUs (AMD EPYC).", "Our DFT code, r²SCAN+rVV10 finite-difference Γ-point phonons with their ground state (8 atoms, 90 k-points): 2.1 min on 16 vCPUs (AMD EPYC).", "Our DFT code, r²SCAN DFPT permittivity and Born charges with their ground state (8 atoms, 90 k-points, 1,400-point k-mesh for the field's response in a reduced basis): 2.3 min on 16 vCPUs (AMD EPYC).", "Together these used 5.4 vCPU-hours."]}}